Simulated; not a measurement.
{"formula": "NbFe6Ge6", "space_group": "P6/mmm", "property": "surface energy and work function", "of": {"face": "(0 0 0 1)", "terminations": ["2 Ge, with Ge at 1.35 Å beneath it as cut", "Ge, with 3 Fe at 0.68 Å beneath it as cut"]}, "method": {"name": "r²SCAN on a slab", "program": "dft", "known_error": "In our r²SCAN tests on four faces of Fe and Ni, work functions were 0.25 to 1.0 eV too low, and Fe's mean surface energy matched measurement; other magnets' are untested."}, "notes": ["The slab was started in the crystal's magnetic order, and no other was tried at the face.", "The surface stress is rough: in our test on one face of a metal, it went from 0.8 to 1.9 N/m with the mesh and the thickness.", "The moments are sizes, for each element's outermost atoms, however deep those lie. Each is within a sphere whose radius is about 0.4 of its atom's shortest bond, so a change in that bond at the face changes the value by that alone.", "The cut breaks 27.5 Fe–Ge (2.49 Å) and 4.6 Ge–Ge (2.71 Å) bonds per nm², for the two new faces together.", "The slab's two sides differ, so its energy and stress are their means, and any pair of numbers is in the order of the terminations.", "The slab is bare and stoichiometric. A learned potential (PET-OMat) chose its cut and starting positions, from which r²SCAN relaxed it, with its middle held. A reconstruction may have been missed, and no other thickness was tried.", "The remaining notes are on the crystal's structure and ground state.", "r²SCAN puts the magnetic metals Cr, Fe and Co too low in energy beside many of their compounds, so one that has been made can seem unstable, most of all where that element is among its competing phases.", "r²SCAN can give a metal moments that are too large, or that the real one lacks, and can choose the wrong order."], "structure": {"cell": {"a": 5.017, "c": 8.115}, "sites": [["Nb", "1a", 0, 0, 0], ["Fe", "6i", 0.5, 0, 0.2497], ["Ge", "2c", "1/3", "2/3", 0], ["Ge", "2d", "1/3", "2/3", 0.5], ["Ge", "2e", 0, 0, 0.333]], "relaxed_in": "r²SCAN", "starting_structure": "a calculated one from the Materials Project", "slab": {"atoms": 26, "thickness_A": 16.2, "surface_cell": {"a": 5.02, "b": 5.02, "gamma": 120.0}}}, "values": {"mean_surface_energy_J_per_m2": 1.2, "work_function_eV": [4.99, 5.15], "mean_tensile_surface_stress_averaged_over_directions_N_per_m": 2.5, "outer_atoms_move_out_from_slab_middle_A": [{"Ge": 0.18}, {"Ge": 0.02}], "moment_within_spheres_of_topmost_atoms_μB": [{"Fe": 2.66}, {"Fe": 2.86}], "their_moment_within_spheres_in_the_crystal_μB": [{"Fe": 2.5}, {"Fe": 2.5}]}, "ground_state": {"method": "r²SCAN", "program": "dft", "energy_above_hull_meV_per_atom": 11, "magnetic_order": "antiferromagnetic"}, "notes_on_the_results": {"notes": ["Another cut of this face gives 1.23 J/m²."]}, "run_times": {"this_property": ["The learned potential PET-OMat, first guess at the structure, which DFT may not use (13 atoms): 14 s on 4 vCPUs (AMD EPYC).", "The learned potential PET-OMat, screening and relaxations of candidate slabs, 3 runs (at most 96 atoms): from 61 s (1 face) to 2.8 min (12 faces) on 16 vCPUs, summing to 5.1 min.", "r²SCAN relaxation in a fixed cell (26 atoms, 64 k-points, spin-polarised, cell with vacuum, 4 steps): 3.0 min on 4 vCPUs (Intel Xeon Platinum 8259CL).", "r²SCAN relaxation in a fixed cell (52 atoms, 40 k-points, spin-polarised, cell with vacuum, 6 steps): 9 s on one H100 GPU.", "r²SCAN relaxation in a fixed cell (39 atoms, 40 k-points, spin-polarised, cell with vacuum, 5 steps): 4.0 min on 16 vCPUs (AMD EPYC).", "r²SCAN single point, 3 runs (spin-polarised): from 64 s (13 atoms, 968 k-points) to 4.6 min (13 atoms, 1,155 k-points) on 4 vCPUs (Intel Xeon), summing to 8.7 min.", "r²SCAN single point, 3 runs (spin-polarised): from 1.8 min (13 atoms, 1,122 k-points) to 4.2 min (52 atoms, 77 k-points, cell with vacuum) on 16 vCPUs, summing to 9.2 min.", "r²SCAN single point (39 atoms, 77 k-points, spin-polarised, cell with vacuum): 9 s on one H100 GPU.", "r²SCAN relaxation in a fixed cell (39 atoms, 32 k-points, spin-polarised, cell with vacuum, 6 steps): 3.3 min on 16 vCPUs (AMD EPYC).", "r²SCAN single point (39 atoms, 66 k-points, spin-polarised, cell with vacuum): 3.0 min on 16 vCPUs (AMD EPYC).", "Together these used 7.3 vCPU-hours and 18 s of an H100.", "These runs were for 4 cuts of its faces together."]}}